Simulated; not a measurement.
{"series": "Ions by the loss of OMe from Hf(OMe)X, in the gas", "what_changes": "the ligand X", "about": "These values are gathered from the members' own records, and the series may have further members that aren't given here. A pair of members is compared in the methods that have both. The methods disagree on it if two put it in opposite orders, each by more than any stated margin, and it's otherwise too close to tell if one is within that margin. Signs are counted likewise. A percentage is null where the mean size is within the margin. Agreement between methods doesn't show that they're right.", "quantities": [{"quantity": "the threshold at 0 K of dissociative attachment, with the electron on what is lost, in eV", "methods_and_checks": ["A threshold is the least energy that an electron has to bring for the parts at rest, with no barrier or resonance calculated, and a negative one means that the step gives out energy. Single points in PySCF, in a triple-zeta basis with diffuse functions (quadruple zeta for CCSD(T)), on ωB97X-D3(BJ) structures, with a shared spin–orbit shift and, unless the value is vertical, zero-point energy. A member may never have been made. Each ion has the lowest form that any start reached. Other isomers weren't searched for, and may lie lower. Thresholds of attachment aren't checked against measurements."], "members": [{"member": "e⁻ + HfCp(OMe) → HfCp + OCH3⁻ (X = Cp)", "note": "In ωB97M-V, HfCp(OMe) is a mixture of spins (⟨S²⟩ is 0.26, against 0.00 for a pure singlet), and no energy is corrected for that. In the reference determinant of CCSD(T), HfCp is a mixture of spins (⟨S²⟩ is 0.97, against 0.75 for a pure doublet), which makes CCSD(T) and B2GP-PLYP-D3(BJ) less sure.", "ωB97M-V": 3.8, "PBE0-D3(BJ)": 3.73, "r²SCAN-D4": 3.77, "B2GP-PLYP-D3(BJ)": 3.89, "CCSD(T)": 3.7}, {"member": "e⁻ + HfMe(OMe) → HfMe + OCH3⁻ (X = Me)", "ωB97M-V": 3.65, "PBE0-D3(BJ)": 3.6, "r²SCAN-D4": 3.47, "B2GP-PLYP-D3(BJ)": 3.79, "CCSD(T)": 3.75}, {"member": "e⁻ + HfCl(OMe) → HfCl + OCH3⁻ (X = Cl)", "note": "In the reference determinant of B2GP-PLYP-D3(BJ), HfCl is a mixture of spins (⟨S²⟩ is 0.90, against 0.75 for a pure doublet), which makes B2GP-PLYP-D3(BJ) less sure.", "ωB97M-V": 3.85, "PBE0-D3(BJ)": 3.78, "r²SCAN-D4": 3.89, "B2GP-PLYP-D3(BJ)": 4.01, "CCSD(T)": 3.91}, {"member": "e⁻ + Hf(NMe2)(OMe) → Hf(NMe2) + OCH3⁻ (X = NMe2, dimethylamido)", "ωB97M-V": 3.63, "PBE0-D3(BJ)": 3.58, "r²SCAN-D4": 3.47, "B2GP-PLYP-D3(BJ)": 3.76, "CCSD(T)": 3.74}, {"member": "e⁻ + Hf(OMe)2 → Hf(OMe) + OCH3⁻ (X = OMe, methoxo)", "ωB97M-V": 3.66, "PBE0-D3(BJ)": 3.59, "r²SCAN-D4": 3.43, "B2GP-PLYP-D3(BJ)": 3.8, "CCSD(T)": 3.72}], "agreement": {"margin": 0.05, "all methods": {"on_each_member's_sign": {"agree": 5, "disagree": 0}, "on_each_pair's_order": {"agree": 3, "disagree": 0, "too_close_to_tell": 7}}, "PBE0-D3(BJ) against ωB97M-V": {"on_each_member's_sign": {"agree": 5, "disagree": 0}, "on_each_pair's_order": {"agree": 6, "disagree": 0, "too_close_to_tell": 4}, "mean_difference": -0.062, "mean_absolute_difference_as_percent_of_the_mean_size": 1.7, "mean_absolute_difference_in_changes_between_members_as_percent_of_their_mean_size": 10.2}, "r²SCAN-D4 against ωB97M-V": {"on_each_member's_sign": {"agree": 5, "disagree": 0}, "on_each_pair's_order": {"agree": 6, "disagree": 0, "too_close_to_tell": 4}, "mean_difference": -0.112, "mean_absolute_difference_as_percent_of_the_mean_size": 3.4, "mean_absolute_difference_in_changes_between_members_as_percent_of_their_mean_size": 116.9}, "B2GP-PLYP-D3(BJ) against ωB97M-V": {"on_each_member's_sign": {"agree": 5, "disagree": 0}, "on_each_pair's_order": {"agree": 6, "disagree": 0, "too_close_to_tell": 4}, "mean_difference": 0.132, "mean_absolute_difference_as_percent_of_the_mean_size": 3.6, "mean_absolute_difference_in_changes_between_members_as_percent_of_their_mean_size": 25.4}, "CCSD(T) against ωB97M-V": {"on_each_member's_sign": {"agree": 5, "disagree": 0}, "on_each_pair's_order": {"agree": 3, "disagree": 0, "too_close_to_tell": 7}, "mean_difference": 0.046, "mean_absolute_difference_as_percent_of_the_mean_size": 2.3, "mean_absolute_difference_in_changes_between_members_as_percent_of_their_mean_size": 78.0}}}, {"quantity": "the threshold at 0 K of dissociative ionisation, in eV", "methods_and_checks": ["A threshold is the least energy that an electron has to bring for the parts at rest, with no barrier or resonance calculated, and a negative one means that the step gives out energy. Single points in PySCF, in a triple-zeta basis with diffuse functions (quadruple zeta for CCSD(T)), on ωB97X-D3(BJ) structures, with a shared spin–orbit shift and, unless the value is vertical, zero-point energy. A member may never have been made. Each ion has the lowest form that any start reached. Other isomers weren't searched for, and may lie lower. The check that follows covers only the members that are marked as within it. On 16 measured thresholds of dissociative ionisation (of halomethanes, three hydrides and three carbonyls), ωB97M-V is off by a mean of 0.25 eV (2.1%), which passes the limit of 3% that was set beforehand, as do its trends."], "members": [{"member": "e⁻ + HfCp(OMe) → HfCp⁺ + OCH3 + 2 e⁻ (X = Cp)", "note": "The methods disagree on the spin of HfCp⁺: the triplet is lower in PBE0-D3(BJ) and r²SCAN-D4, by up to 0.08 eV. The relaxed HfCp⁺ is taken as the singlet in every method. In ωB97M-V, HfCp(OMe) is a mixture of spins (⟨S²⟩ is 0.26, against 0.00 for a pure singlet), and no energy is corrected for that. Its own record has more doubts.", "ωB97M-V": 11.23, "PBE0-D3(BJ)": 11.01, "r²SCAN-D4": 11.05, "B2GP-PLYP-D3(BJ)": 11.32, "CCSD(T)": 11.41}, {"member": "e⁻ + HfMe(OMe) → HfMe⁺ + OCH3 + 2 e⁻ (X = Me)", "note": "In ωB97M-V, HfMe⁺ is a mixture of spins (⟨S²⟩ is 0.33, against 0.00 for a pure singlet), and no energy is corrected for that.", "ωB97M-V": 11.48, "PBE0-D3(BJ)": 11.32, "r²SCAN-D4": 11.16, "B2GP-PLYP-D3(BJ)": 11.66, "CCSD(T)": 11.76}, {"member": "e⁻ + HfCl(OMe) → HfCl⁺ + OCH3 + 2 e⁻ (X = Cl)", "note": "In ωB97M-V, HfCl⁺ is a mixture of spins (⟨S²⟩ is 0.39, against 0.00 for a pure singlet), and no energy is corrected for that.", "ωB97M-V": 12.3, "PBE0-D3(BJ)": 12.07, "r²SCAN-D4": 12.11, "B2GP-PLYP-D3(BJ)": 12.48, "CCSD(T)": 12.53}, {"member": "e⁻ + Hf(NMe2)(OMe) → Hf(NMe2)⁺ + OCH3 + 2 e⁻ (X = NMe2, dimethylamido)", "note": "In the reference determinant of CCSD(T), Hf(NMe2)⁺ is a mixture of spins (⟨S²⟩ is 0.42, against 0.00 for a pure singlet), which makes CCSD(T) less sure.", "ωB97M-V": 10.99, "PBE0-D3(BJ)": 10.86, "r²SCAN-D4": 10.73, "B2GP-PLYP-D3(BJ)": 11.06, "CCSD(T)": 11.21}, {"member": "e⁻ + Hf(OMe)2 → Hf(OMe)⁺ + OCH3 + 2 e⁻ (X = OMe, methoxo)", "note": "In the reference determinant of CCSD(T), Hf(OMe)⁺ is a mixture of spins (⟨S²⟩ is 0.44, against 0.00 for a pure singlet), which makes CCSD(T) less sure.", "ωB97M-V": 11.23, "PBE0-D3(BJ)": 11.09, "r²SCAN-D4": 10.92, "B2GP-PLYP-D3(BJ)": 11.33, "CCSD(T)": 11.41}], "agreement": {"margin": 0.05, "all methods": {"on_each_member's_sign": {"agree": 5, "disagree": 0}, "on_each_pair's_order": {"agree": 9, "disagree": 1}}, "PBE0-D3(BJ) against ωB97M-V": {"on_each_member's_sign": {"agree": 5, "disagree": 0}, "on_each_pair's_order": {"agree": 9, "disagree": 0, "too_close_to_tell": 1}, "mean_difference": -0.176, "mean_absolute_difference_as_percent_of_the_mean_size": 1.5, "mean_absolute_difference_in_changes_between_members_as_percent_of_their_mean_size": 9.8}, "r²SCAN-D4 against ωB97M-V": {"on_each_member's_sign": {"agree": 5, "disagree": 0}, "on_each_pair's_order": {"agree": 9, "disagree": 0, "too_close_to_tell": 1}, "mean_difference": -0.252, "mean_absolute_difference_as_percent_of_the_mean_size": 2.2, "mean_absolute_difference_in_changes_between_members_as_percent_of_their_mean_size": 13.9}, "B2GP-PLYP-D3(BJ) against ωB97M-V": {"on_each_member's_sign": {"agree": 5, "disagree": 0}, "on_each_pair's_order": {"agree": 9, "disagree": 0, "too_close_to_tell": 1}, "mean_difference": 0.124, "mean_absolute_difference_as_percent_of_the_mean_size": 1.1, "mean_absolute_difference_in_changes_between_members_as_percent_of_their_mean_size": 10.8}, "CCSD(T) against ωB97M-V": {"on_each_member's_sign": {"agree": 5, "disagree": 0}, "on_each_pair's_order": {"agree": 9, "disagree": 0, "too_close_to_tell": 1}, "mean_difference": 0.218, "mean_absolute_difference_as_percent_of_the_mean_size": 1.9, "mean_absolute_difference_in_changes_between_members_as_percent_of_their_mean_size": 8.7}}}, {"quantity": "the threshold at 0 K of dissociative attachment, with the electron on what remains, in eV", "methods_and_checks": ["A threshold is the least energy that an electron has to bring for the parts at rest, with no barrier or resonance calculated, and a negative one means that the step gives out energy. Single points in PySCF, in a triple-zeta basis with diffuse functions (quadruple zeta for CCSD(T)), on ωB97X-D3(BJ) structures, with a shared spin–orbit shift and, unless the value is vertical, zero-point energy. A member may never have been made. Each ion has the lowest form that any start reached. Other isomers weren't searched for, and may lie lower. Thresholds of attachment aren't checked against measurements."], "members": [{"member": "e⁻ + HfCp(OMe) → HfCp⁻ + OCH3 (X = Cp)", "note": "In ωB97M-V, HfCp(OMe) is a mixture of spins (⟨S²⟩ is 0.26, against 0.00 for a pure singlet), and no energy is corrected for that. In the reference determinant of CCSD(T), HfCp⁻ is a mixture of spins (⟨S²⟩ is 2.22, against 2.00 for a pure triplet), which makes CCSD(T) and B2GP-PLYP-D3(BJ) less sure.", "ωB97M-V": 5.03, "PBE0-D3(BJ)": 4.61, "r²SCAN-D4": 4.62, "B2GP-PLYP-D3(BJ)": 5.09, "CCSD(T)": 4.85}, {"member": "e⁻ + HfMe(OMe) → HfMe⁻ + OCH3 (X = Me)", "ωB97M-V": 5.13, "PBE0-D3(BJ)": 4.77, "r²SCAN-D4": 4.57, "B2GP-PLYP-D3(BJ)": 5.26, "CCSD(T)": 5.17}, {"member": "e⁻ + HfCl(OMe) → HfCl⁻ + OCH3 (X = Cl)", "ωB97M-V": 4.99, "PBE0-D3(BJ)": 4.64, "r²SCAN-D4": 4.68, "B2GP-PLYP-D3(BJ)": 5.15, "CCSD(T)": 5.07}], "agreement": {"margin": 0.05, "all methods": {"on_each_member's_sign": {"agree": 3, "disagree": 0}, "on_each_pair's_order": {"agree": 0, "disagree": 1, "too_close_to_tell": 2}}, "PBE0-D3(BJ) against ωB97M-V": {"on_each_member's_sign": {"agree": 3, "disagree": 0}, "on_each_pair's_order": {"agree": 2, "disagree": 0, "too_close_to_tell": 1}, "mean_difference": -0.377, "mean_absolute_difference_as_percent_of_the_mean_size": 7.5, "mean_absolute_difference_in_changes_between_members_as_percent_of_their_mean_size": 50.0}, "r²SCAN-D4 against ωB97M-V": {"on_each_member's_sign": {"agree": 3, "disagree": 0}, "on_each_pair's_order": {"agree": 0, "disagree": 1, "too_close_to_tell": 2}, "mean_difference": -0.427, "mean_absolute_difference_as_percent_of_the_mean_size": 8.4, "mean_absolute_difference_in_changes_between_members_as_percent_of_their_mean_size": 178.6}, "B2GP-PLYP-D3(BJ) against ωB97M-V": {"on_each_member's_sign": {"agree": 3, "disagree": 0}, "on_each_pair's_order": {"agree": 2, "disagree": 0, "too_close_to_tell": 1}, "mean_difference": 0.117, "mean_absolute_difference_as_percent_of_the_mean_size": 2.3, "mean_absolute_difference_in_changes_between_members_as_percent_of_their_mean_size": 71.4}, "CCSD(T) against ωB97M-V": {"on_each_member's_sign": {"agree": 3, "disagree": 0}, "on_each_pair's_order": {"agree": 2, "disagree": 0, "too_close_to_tell": 1}, "mean_difference": -0.02, "mean_absolute_difference_as_percent_of_the_mean_size": 2.0, "mean_absolute_difference_in_changes_between_members_as_percent_of_their_mean_size": 185.7}}}]}